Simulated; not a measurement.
{"material": "amorphous SiO₂/largely crystalline HfO₂ with an oxide layer of 50% Hg and 50% Yb", "family": "dipole layers between amorphous silica and largely crystalline hafnia", "design": {"dopant": "Yb", "codopant": "Hg", "share": 50}, "added_cations_1e14_per_cm2": {"Hg": 3.63, "Yb": 3.63}, "method": "Learned potentials made this structure. NEP89 quenched the two films, and PET-MAD relaxed them, and then, with every mass set to 25 u, melted the middle of the stack at 5000 K, held it at 3200 K for 4.5 ps, cooled it to 1400 K in 9 ps and then to 100 K, and relaxed it. r²SCAN in VASP at 420 eV (PAW, Γ point, dipole correction) then relaxed it for up to 12 steps, towards 0.12 eV/Å. Atoms tagged 0 stayed where the potentials put them, and those tagged 2 moved as one body. A threshold shift is the vacuum step of a blank, which is the same stack with a layer of HfO₂, less this stack's. The learned potential is poor for open 4f shells, so it melted Lu in place of Yb, and only the DFT relaxation tells the two apart. There Yb is trivalent, with its 4f electrons held in the core, so their levels are left out of the gap. Our DFT code has no PAW file of Eu, Gd or Yb with 4f in the core, so VASP calculated these cells. The undoped ones are our DFT code's.", "check_against_measurements": "This method missed its check: for six elements, differences between mean shifts were 0.32 V off, where 0.25 was allowed and predicting no change gives 0.44. That supports a large change's direction, and not its size. The other quantities are unchecked. No measured shift was compared for Hg. No measured shift was compared for Yb.", "limits": "There is no silicon channel, gate metal or fixed charge, and the layer was put at the interface by hand. The potentials have no explicit long-range electrostatics. PET-MAD's energies favour large dipoles more than r²SCAN's do, so it probably exaggerates differences between layers. The slab's free faces can set its gap. The melt's height is fixed by an assumed volume for each oxide, which the added thickness mostly repeats.", "note": "This is one small glass. Its step scatters from glass to glass by 0.6 to 1.2 V, depending on the layer, so only the mean of many is a prediction. A state's shares are of its weight inside VASP's PAW spheres, and another division would give other shares.", "zero_of_the_shifts": "The blank only adds HfO₂ to HfO₂, which should shift nothing, yet its vacuum step lies 0.26 ± 0.05 V from that of the stack with no layer, for an unknown cause. So the zero of these shifts is unsure by about that much, and those from the blank were mostly more negative than the measured ones.", "left_out_of_the_mean_because": "the gap was under 0.2 eV", "r2SCAN": {"vacuum_step_hafnia_less_silica_eV": -1.53, "slab_gap_eV": 0.054, "highest_filled_state_shares": {"O": 0.9, "Si": 0.0, "Hf": 0.04, "Hg": 0.03, "Yb": 0.03}, "lowest_empty_state_shares": {"O": 0.69, "Si": 0.0, "Hf": 0.05, "Hg": 0.24, "Yb": 0.02}, "threshold_shift_V": 0.645, "largest_force_left_eV_per_angstrom": 0.496, "dopants": {"Hg": {"effective_coordination_number": 2.64, "oxygen_bond_angstrom": 2.201, "share_of_its_oxygens_on_Si": 0.11, "share_of_its_oxygens_on_Hf": 1.0}, "Yb": {"effective_coordination_number": 4.91, "oxygen_bond_angstrom": 2.163, "share_of_its_oxygens_on_Si": 0.45, "share_of_its_oxygens_on_Hf": 0.65}}, "Si_O_Si_bridges": 42, "oxygens_on_one_Si": 12, "O_O_bonds": 0}, "structure_from_the_learned_potentials": {"cell_angstrom": [10.5, 10.5, 29.0], "elements": "O Si O O O O Si O O O Si O O Si O O Si Si Si O O Si O O O Si Si O Si O O O Si O O Si Si O O Si O Si O Si O O O O Si Si O O Si O O Si O O Si O O O O O O O Si O O O Si O O O Hf O O O O O Hf O O Hf O O Hf O O O Hf O O O Hf O O O Hf O Hf O O O O O O O O O O O Hf O O Hf Hf Hf O O Hf O O Hf Hf Hf Hf Hf Hf Hf O O O Hf Hf Hf O O O O O O Hf O Hg Hg Yb O Hg O Hg O O O Yb Yb O O O O Yb O", "tags": "010010001011001101110100101100110100100110001000000100100001011101101111112212221112112212212112212111222112122222112122222121222111111121111212111111111111111111", "positions_angstrom": [[7.891, 5.193, 6.383], [9.294, 2.048, 10.615], [6.822, 0.282, 8.112], [1.609, 0.13, 8.063], [1.988, 1.494, 10.298], [0.536, 1.276, 5.941], [8.693, 3.921, 7.047], [8.406, 7.182, 8.084], [3.565, 8.959, 12.106], [0.491, 7.145, 7.976], [8.75, 4.822, 10.114], [7.839, 1.734, 9.912], [2.058, 3.404, 5.433], [9.74, 7.282, 9.023], [9.687, 6.132, 10.179], [7.127, 9.025, 9.921], [4.563, 2.6, 8.321], [2.531, 7.799, 11.632], [2.228, 4.922, 11.692], [7.251, 5.169, 10.517], [5.439, 8.671, 7.816], [6.708, 8.236, 12.712], [3.94, 5.146, 5.294], [1.858, 6.798, 5.703], [2.288, 5.161, 10.041], [4.308, 0.776, 5.993], [5.848, 5.7, 11.132], [1.079, 8.104, 12.205], [6.03, 9.64, 8.966], [7.02, 7.79, 5.91], [3.454, 4.593, 15.101], [4.038, 1.061, 11.983], [7.302, 1.797, 8.379], [9.983, 8.684, 9.713], [4.41, 7.724, 5.548], [0.564, 7.515, 6.38], [4.955, 7.723, 16.977], [9.622, 7.086, 5.752], [4.414, 2.258, 5.244], [3.253, 2.16, 11.063], [5.997, 9.72, 12.472], [1.221, 1.483, 8.865], [6.127, 2.892, 8.419], [3.434, 6.524, 6.03], [2.884, 3.444, 11.974], [3.928, 3.719, 7.367], [5.436, 10.142, 5.635], [4.317, 1.161, 7.584], [8.194, 6.815, 6.504], [3.628, 3.622, 5.778], [8.135, 2.38, 7.095], [0.868, 4.844, 12.585], [0.884, 2.815, 6.362], [3.536, 6.479, 7.64], [10.182, 1.604, 9.301], [1.424, 10.497, 6.441], [8.848, 4.271, 8.608], [2.868, 0.084, 5.705], [5.616, 8.594, 6.199], [9.356, 3.618, 11.025], [0.703, 9.109, 6.122], [5.466, 4.849, 12.428], [1.035, 6.501, 14.885], [4.847, 10.139, 10.0], [10.112, 3.799, 6.274], [4.131, 2.704, 9.841], [3.35, 6.253, 9.296], [1.507, 2.741, 7.878], [4.805, 5.787, 9.867], [6.004, 7.246, 11.65], [4.632, 10.067, 11.614], [2.831, 7.631, 10.016], [8.029, 3.556, 16.885], [8.738, 8.917, 18.663], [10.074, 0.696, 22.227], [8.327, 10.08, 21.94], [3.191, 1.956, 15.867], [6.575, 9.758, 23.751], [8.325, 7.356, 21.748], [8.322, 2.106, 21.74], [9.798, 2.618, 16.879], [0.812, 1.344, 17.609], [4.012, 7.471, 15.69], [4.824, 8.61, 23.329], [9.884, 3.215, 18.857], [8.0, 6.274, 17.71], [1.323, 8.612, 23.332], [1.323, 4.833, 21.942], [8.353, 1.039, 17.86], [4.823, 10.081, 21.937], [8.323, 3.357, 23.326], [6.576, 6.056, 20.104], [8.324, 4.831, 21.94], [1.985, 3.737, 18.943], [8.312, 7.148, 19.521], [3.075, 2.065, 23.696], [3.078, 7.316, 23.705], [1.663, 9.279, 16.373], [6.574, 5.945, 22.231], [5.257, 0.565, 17.847], [7.773, 6.994, 15.747], [9.459, 1.016, 11.791], [4.822, 4.832, 21.941], [6.57, 7.317, 23.699], [6.573, 2.065, 23.694], [3.105, 6.25, 20.129], [9.184, 8.343, 15.453], [4.82, 7.357, 21.745], [6.799, 3.378, 19.354], [4.822, 2.106, 21.74], [10.07, 2.064, 23.699], [1.323, 10.082, 21.939], [3.073, 0.696, 22.225], [1.32, 7.359, 21.75], [9.996, 6.072, 20.084], [1.416, 5.712, 19.194], [8.325, 8.609, 23.331], [1.987, 7.264, 16.408], [3.072, 9.758, 23.752], [1.32, 2.109, 21.742], [4.822, 3.357, 23.326], [10.075, 9.756, 23.755], [10.071, 7.314, 23.708], [1.199, 1.951, 19.49], [10.073, 5.947, 22.234], [8.359, 2.136, 19.614], [1.322, 3.359, 23.328], [6.576, 0.694, 22.224], [3.072, 5.947, 22.233], [6.924, 10.05, 18.328], [0.772, 3.952, 16.271], [4.736, 3.561, 17.734], [6.379, 8.499, 16.742], [6.554, 4.614, 17.682], [4.91, 7.239, 19.675], [2.9, 3.799, 16.779], [6.573, 4.505, 23.754], [5.298, 6.359, 17.851], [6.455, 8.544, 19.605], [10.051, 0.942, 20.18], [2.999, 1.122, 19.952], [10.073, 4.504, 23.756], [0.109, 4.636, 14.428], [3.072, 4.505, 23.756], [7.472, 2.655, 14.444], [3.232, 0.085, 17.061], [4.952, 2.068, 19.379], [2.65, 5.716, 17.501], [4.999, 2.229, 14.858], [6.366, 5.384, 15.688], [10.374, 9.48, 17.5], [3.015, 6.291, 12.278], [8.326, 8.406, 12.546], [6.72, 0.775, 20.04], [4.864, 5.837, 14.206], [10.103, 7.686, 13.668], [6.472, 7.554, 14.162], [0.749, 7.163, 17.993], [4.03, 8.406, 18.154], [9.566, 2.882, 14.744], [8.76, 9.698, 10.921], [9.038, 5.859, 14.39]]}, "structure_after_r2SCAN": {"cell_angstrom": [10.5, 10.5, 29.0], "elements": "O Si O O O O Si O O O Si O O Si O O Si Si Si O O Si O O O Si Si O Si O O O Si O O Si Si O O Si O Si O Si O O O O Si Si O O Si O O Si O O Si O O O O O O O Si O O O Si O O O Hf O O O O O Hf O O Hf O O Hf O O O Hf O O O Hf O O O Hf O Hf O O O O O O O O O O O Hf O O Hf Hf Hf O O Hf O O Hf Hf Hf Hf Hf Hf Hf O O O Hf Hf Hf O O O O O O Hf O Hg Hg Yb O Hg O Hg O O O Yb Yb O O O O Yb O", "tags": "010010001011001101110100101100110100100110001000000100100001011101101111112212221112112212212112212111222112122222112122222121222111111121111212111111111111111111", "positions_angstrom": [[7.891, 5.193, 6.383], [9.274, 2.092, 10.66], [6.822, 0.282, 8.112], [1.609, 0.13, 8.063], [2.009, 1.485, 10.296], [0.536, 1.276, 5.941], [8.693, 3.921, 7.047], [8.406, 7.182, 8.084], [3.632, 8.982, 12.13], [0.491, 7.145, 7.976], [8.802, 4.858, 10.088], [7.849, 1.711, 9.916], [2.058, 3.404, 5.433], [9.74, 7.282, 9.023], [9.785, 6.13, 10.177], [7.09, 8.969, 9.925], [4.563, 2.6, 8.321], [2.651, 7.811, 11.588], [2.267, 4.948, 11.599], [7.333, 5.31, 10.445], [5.439, 8.671, 7.816], [6.706, 8.233, 12.544], [3.94, 5.146, 5.294], [1.858, 6.798, 5.703], [2.33, 5.186, 9.971], [4.308, 0.776, 5.993], [5.875, 5.696, 10.975], [1.18, 8.123, 12.086], [6.03, 9.64, 8.966], [7.02, 7.79, 5.91], [3.585, 4.268, 14.778], [4.052, 1.096, 12.007], [7.302, 1.797, 8.379], [9.909, 8.706, 9.704], [4.41, 7.724, 5.548], [0.564, 7.515, 6.38], [5.011, 7.686, 16.514], [9.622, 7.086, 5.752], [4.414, 2.258, 5.244], [3.257, 2.174, 11.056], [6.03, 9.752, 12.44], [1.221, 1.483, 8.865], [6.127, 2.892, 8.419], [3.434, 6.524, 6.03], [2.853, 3.461, 11.949], [3.928, 3.719, 7.367], [5.436, 10.142, 5.635], [4.317, 1.161, 7.584], [8.194, 6.815, 6.504], [3.628, 3.622, 5.778], [8.135, 2.38, 7.095], [0.847, 4.939, 12.379], [0.884, 2.815, 6.362], [3.536, 6.479, 7.64], [10.198, 1.594, 9.394], [1.424, 10.497, 6.441], [8.848, 4.271, 8.608], [2.868, 0.084, 5.705], [5.616, 8.594, 6.199], [9.318, 3.655, 11.055], [0.703, 9.109, 6.122], [5.505, 4.746, 12.205], [1.034, 6.434, 14.646], [4.873, 10.207, 9.998], [10.112, 3.799, 6.274], [4.137, 2.713, 9.843], [3.4, 6.256, 9.242], [1.507, 2.741, 7.878], [4.861, 5.73, 9.716], [5.9, 7.232, 11.56], [4.654, 10.113, 11.604], [2.98, 7.648, 9.993], [8.047, 3.473, 16.632], [8.763, 8.848, 18.256], [10.099, 0.626, 21.752], [8.352, 10.009, 21.465], [3.28, 1.689, 15.655], [6.6, 9.687, 23.276], [8.35, 7.286, 21.273], [8.347, 2.036, 21.265], [9.806, 2.489, 16.484], [0.82, 1.221, 17.201], [4.049, 7.373, 15.255], [4.849, 8.54, 22.854], [9.947, 3.115, 18.454], [8.013, 6.205, 17.358], [1.348, 8.542, 22.857], [1.348, 4.763, 21.467], [8.392, 0.958, 17.413], [4.848, 10.01, 21.462], [8.348, 3.287, 22.851], [6.554, 6.009, 19.628], [8.349, 4.761, 21.465], [2.034, 3.648, 18.559], [8.328, 7.104, 19.134], [3.1, 1.994, 23.221], [3.103, 7.246, 23.23], [1.864, 9.328, 15.977], [6.599, 5.875, 21.756], [5.295, 0.534, 17.428], [7.84, 6.896, 15.433], [9.334, 1.106, 11.896], [4.846, 4.762, 21.466], [6.596, 7.247, 23.224], [6.598, 1.995, 23.219], [3.161, 6.173, 19.652], [9.261, 8.273, 15.188], [4.845, 7.287, 21.27], [6.824, 3.319, 19.012], [4.846, 2.036, 21.265], [10.095, 1.993, 23.224], [1.348, 10.011, 21.464], [3.098, 0.626, 21.75], [1.345, 7.289, 21.275], [10.028, 6.022, 19.601], [1.447, 5.653, 18.799], [8.35, 8.539, 22.856], [2.07, 7.246, 16.047], [3.097, 9.688, 23.277], [1.345, 2.038, 21.267], [4.847, 3.287, 22.851], [10.1, 9.686, 23.28], [10.096, 7.244, 23.233], [1.21, 1.866, 19.09], [10.098, 5.877, 21.759], [8.381, 2.078, 19.19], [1.347, 3.289, 22.853], [6.6, 0.624, 21.749], [3.097, 5.877, 21.758], [7.014, 9.958, 17.907], [0.82, 3.817, 15.935], [4.743, 3.521, 17.413], [6.405, 8.505, 16.373], [6.559, 4.579, 17.379], [4.934, 7.214, 19.255], [2.902, 3.644, 16.491], [6.598, 4.435, 23.279], [5.268, 6.359, 17.438], [6.452, 8.511, 19.158], [10.058, 0.853, 19.718], [3.032, 1.022, 19.456], [10.098, 4.434, 23.281], [0.104, 4.587, 14.184], [3.097, 4.435, 23.281], [7.57, 2.398, 13.895], [3.481, -0.116, 16.72], [4.992, 2.035, 19.013], [2.604, 5.59, 17.025], [5.108, 2.033, 14.5], [6.414, 5.296, 15.409], [10.484, 9.501, 17.144], [3.101, 6.277, 12.231], [8.321, 8.405, 12.36], [6.757, 0.709, 19.562], [4.91, 5.696, 13.928], [10.133, 7.627, 13.358], [6.505, 7.478, 13.967], [0.983, 7.271, 17.695], [3.992, 8.422, 17.619], [9.6, 2.818, 14.42], [8.707, 9.839, 10.815], [9.046, 5.813, 14.136]]}, "run_times": ["melt and quench of 2 cells with the learned potential PET-MAD, 64 runs (162 atoms): 2,066 to 5,110 s each on 4 vCPUs (AMD EPYC, Intel Xeon).", "r²SCAN relaxation in VASP, 114 runs (162 atoms): 1,235 to 19,064 s each on 16 vCPUs (AMD EPYC, Intel Xeon).", "HSE06 single point in VASP, 3 runs (162 atoms): 1,603 to 1,974 s each on 16 vCPUs (AMD EPYC)."]}